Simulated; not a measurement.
{"film": "amorphous In–Zn oxide (In:Zn = 2:1)", "defect": "two added H, from a split H₂", "method": "Plane-wave PAW DFT in VASP 6.6.1, with the potentials In_d, Ga_d_GW, Zn, O and H, at 450 eV, in a periodic amorphous cell of about 72 metal atoms, made self-consistent at the one k-point (¼, ¼, ¼). Each run begins with a rough one in PBEsol, which in a charged cell gives a BRMIX warning, as it starts from neutral atoms. Every run is a single point at a structure that r²SCAN relaxed in our DFT code, in a cell that a learned potential had quenched. A defect's structure is a minimum from a search about one site. It needn't be the lowest there, nor its charge the stable one. The cell has one defect for about 100 O, and a uniform background cancels any charge. Its O are matched to the perfect film's by the least movement, which also names any vacant site, and a distance from the defect is from the nearest of that site and its H. r²SCAN and LAK are meta-GGAs, and HSE06 is a screened hybrid. A quadrupole coupling, as NMR sees it, is C_Q = eQV_zz/h, where V_zz is the largest principal value in size of the electric field gradient at the nucleus, with the atoms at rest and no spin. η is that tensor's asymmetry, from 0 to 1, and near 1 the sign of C_Q means little. Q is 2.85783 for ²H, −25.58 for ¹⁷O, 772 for ¹¹⁵In, 107 for ⁷¹Ga and 122 for ⁶⁷Zn, in mb (Pyykkö, Mol. Phys. 116, 1328, 2018), the last good to 8%. The cores are frozen, so their polarisation is left out. The atoms described are any H, any hydroxyl's O, the nearest metal to any H on metal and, where electrons are trapped, the nearby metal or pair of metals whose spheres gain most s electrons in r²SCAN. Beside an H, those must also match the metals that hold the electrons in our DFT code. If that leaves no O or no metal, the most changed one is added, which is that within 4 Å whose 1s level the defect moves most, up or down. In, Ga and Zn count as bonded to O within 2.65, 2.35 and 2.5 Å, and to H within 2.45, 2.2 and 2.25, and H to O within 1.3.", "film's_making": "The film is modelled by 8 cubic, periodic and stoichiometric cells of 168 atoms, with no surface and no hydrogen of their own. A learned potential cooled each from a melt, at 30 K/ps from 1,900 to 700 K, at no pressure. Most compositions were cooled more slowly, but those like this one then tend to crystallise. r²SCAN relaxed the cells to zero pressure, though a cube keeps a shear stress of about 1 GPa, and aged them: it put a vacancy (neutral, and +2) or a proton at each O, or a hydride beside each metal atom, relaxed, undid that and relaxed again, and kept any form that was over 0.04 eV lower with no O–O or metal–metal bond. A wider search can still find lower ones. A sputtered or ALD film isn't made so, and its structure may differ.", "known_errors": "Against PySCF's r²SCAN with all electrons in 11 small molecules, the gradients at In, Ga and Zn were on average 10 to 12% too small with the usual potentials, and 2 to 4% with semicore ones, which free the next s and p shells. With either they were about 4% too small at O, and 3% too large at H. In four cells of amorphous InGaZnO₄, semicore potentials raised In's by 10%, Ga's by 9% and Zn's by 4%. No value here is corrected for that. In five defects' cells with the usual potentials, a cutoff of 600 eV or four k-points moved an element's in r²SCAN by under 1% on average. No larger cell was tried, and no second code has repeated a film.", "lab_check": "Against seven measured couplings of Zn, Ga and O in crystalline oxides and hydroxides, r²SCAN's median miss was 20%, which misses our bar of 15%, LAK's 20% and HSE06's 18%. r²SCAN's were 20 to 26% too small at three Ga, 43% at the one Zn, and up to 17% too large at three O. With semicore potentials, which we tried afterwards, its median miss was 18%. We found none at In or H, or in a film.", "series": "Quadrupole couplings: split H₂ molecules in amorphous In–Zn oxide (In:Zn = 2:1)", "cell": {"name": "cell 5, site 146", "atoms_with_no_defect": "In48 Zn24 O96", "side_Å": 12.98, "film's_density_g/cm³": 6.48}, "charge": "0", "hydrogen_is": "one H on metal and a hydroxyl", "atoms_within_4_Å_of_the_defect_or_described_below,_by_their_numbers_in_this_cell,_xyz_in_Å": "H 168: 0.00 0.00 0.00; H 169: -0.04 -0.56 -1.37; O 146: 0.02 0.23 0.97; Zn 51: 0.98 0.50 -2.11; Zn 63: 1.95 0.83 1.18; In 45: -0.18 -1.77 1.81; Zn 67: -1.92 -2.41 -1.28; O 79: -0.86 1.46 -2.88; O 143: 2.60 0.35 -0.64; In 42: -2.31 0.78 1.18; In 44: -2.50 0.48 -2.04; O 145: -2.67 -0.75 -0.28; O 161: 2.06 -0.64 -3.41; O 72: -2.14 2.00 -0.57; O 141: -0.88 -3.02 0.18; O 119: 1.77 -2.24 1.25; O 164: -2.66 -1.52 -2.81; O 154: 1.84 -3.12 -1.66; In 9: 2.84 -1.70 -0.46; O 112: 1.39 2.51 -1.80; O 136: -2.41 -1.21 2.31; O 114: -0.56 -2.91 -4.06; In 24: 1.52 -2.70 -3.83; Zn 54: 0.54 -4.11 -0.65; O 91: -1.61 1.93 2.74; In 29: -0.65 3.25 -1.73; Zn 60: 1.83 3.41 -0.08; O 139: -0.19 3.95 0.21; O 127: 3.05 0.08 2.58", "nuclei": [{"nucleus": "²H of atom 168", "is": "a hydroxyl's H", "neighbours_(and_how_many_O_each_metal_has)": "nearest O at 1.000 and 2.70 Å; its O has Zn at 2.03 Å (4 O), In at 2.17 Å (6 O), In at 2.40 Å (6 O); H at 1.49 Å", "C_Q_MHz": {"r²SCAN": 0.203, "LAK": 0.199, "HSE06": 0.204}, "η": {"r²SCAN": 0.04, "LAK": 0.04, "HSE06": 0.04}}, {"nucleus": "²H of atom 169", "is": "an H on metal", "neighbours_(and_how_many_O_each_metal_has)": "Zn at 1.65 Å (4 O); nearest O at 2.48 and 2.65 Å; H at 1.49 Å", "C_Q_MHz": {"r²SCAN": 0.042, "LAK": 0.044, "HSE06": 0.043}, "η": {"r²SCAN": 0.34, "LAK": 0.31, "HSE06": 0.36}}, {"nucleus": "¹⁷O of atom 146", "is": "a hydroxyl's O", "neighbours_(and_how_many_O_each_metal_has)": "Zn at 2.03 Å (4 O), In at 2.17 Å (6 O), In at 2.40 Å (6 O); H at 1.000 Å", "from_the_defect_Å": 1.0, "in_the_perfect_film": "Zn at 1.93 Å (4 O), In at 2.05 Å (5 O), In at 2.23 Å (6 O)", "moved_from_there_Å": 0.16, "in_the_perfect_film_in_r²SCAN": {"C_Q_MHz": 5.04, "η": 0.4}, "C_Q_MHz": {"r²SCAN": -4.1, "LAK": -4.42, "HSE06": -4.04}, "η": {"r²SCAN": 0.72, "LAK": 0.64, "HSE06": 0.73}}, {"nucleus": "⁶⁷Zn of atom 51", "is": "the nearest metal to an H on metal", "neighbours": "O at 2.03, 2.07, 2.19 and 2.21 Å; H at 1.65 Å; nearest metal Zn at 3.07 Å", "from_the_defect_Å": 1.65, "in_the_perfect_film": "O at 1.91, 2.01, 2.06 and 2.06 Å; nearest metal Zn at 2.93 Å", "moved_from_there_Å": 0.22, "in_the_perfect_film_in_r²SCAN": {"C_Q_MHz": 40.3, "η": 0.43}, "C_Q_MHz": {"r²SCAN": 14.9, "LAK": 15.4, "HSE06": 15.6}, "η": {"r²SCAN": 0.78, "LAK": 0.78, "HSE06": 0.82}}], "other_atoms_within_4_Å": {"columns": "the atom (and its neighbours), its distance from the defect in Å, C_Q in MHz in the perfect film in r²SCAN, the same here in r²SCAN, LAK and HSE06, and η here in r²SCAN", "rows": ["Zn 63 (4 O) 2.42 -20.6 -13.4 -13.6 -14.0 0.35", "In 45 (6 O, was 5 O) 2.54 -212 112 109 117 0.90", "Zn 67 (4 O) 2.64 43.8 41.6 42.4 41.9 0.74", "O 79 (In3Zn) 2.65 2.08 -1.70 -1.58 -1.84 0.34", "O 143 (In2Zn2) 2.70 -1.79 3.23 3.07 3.42 0.64", "In 42 (6 O) 2.71 -200 -204 -203 -214 0.59", "In 44 (5 O) 2.75 211 225 222 235 0.90", "O 145 (In3Zn) 2.79 3.51 3.79 3.60 3.97 0.26", "O 161 (In2Zn2, was InZn2) 2.92 3.94 0.84 0.81 0.94 0.87", "O 72 (In3Zn) 2.99 1.60 -1.53 -1.47 -1.62 0.92", "O 141 (In2Zn2) 3.02 1.80 -2.06 -2.01 -2.13 0.86", "O 119 (In3) 3.12 3.49 4.35 4.07 4.57 0.47", "O 164 (In3Zn) 3.14 0.85 0.79 0.85 0.75 0.38", "O 154 (In3Zn) 3.18 2.65 2.84 2.64 2.94 0.27", "In 9 (5 O) 3.22 124 209 207 217 0.16", "O 112 (In2Zn2) 3.39 -2.11 -1.81 -1.79 -1.79 0.47", "O 136 (In4) 3.55 2.57 3.34 3.20 3.52 0.58", "O 114 (In3, was In3Zn) 3.60 2.71 -3.63 3.38 -3.88 0.96", "In 24 (6 O) 3.61 143 -192 -190 -203 0.87", "Zn 54 (4 O) 3.67 20.3 -19.9 -20.3 -20.5 0.98", "O 91 (In3) 3.72 5.27 5.64 5.09 5.97 0.21", "In 29 (6 O) 3.74 156 148 147 156 0.86", "Zn 60 (5 O) 3.87 -14.4 16.3 16.6 16.3 0.68", "O 139 (In3Zn) 3.96 2.03 -2.17 -2.05 -2.29 0.88", "O 127 (In3Zn) 3.99 2.06 1.92 1.71 2.08 0.81"]}, "run_times": ["r²SCAN ground state, with core levels and field gradients, in VASP, 2 runs (168 to 170 atoms): 785 to 999 s each on 16 vCPUs (AMD EPYC).", "LAK ground state, with core levels and field gradients, in VASP (170 atoms): 624 s on 16 vCPUs (AMD EPYC).", "HSE06 ground state, with core levels and field gradients, in VASP (170 atoms): 2,808 s on 16 vCPUs (AMD EPYC)."]}